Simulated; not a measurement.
{"formula": "LuBi3O6", "space_group": "R-3", "property": "point defect", "of": {"defect": "interstitial H"}, "method": {"name": "HSE06 supercell at one k-point, with the atoms held where r²SCAN left them after a search in PBEsol, and corrected for its size", "program": "VASP 6.6.1, with our DFT code for the band gap and the permittivities, and pydefect 0.10.1 for the correction", "known_error": "Hydrogen's levels were 0.09 eV from measured ones on average in eight semiconductors, though in wide gaps it came out deep where a shallow state is also seen."}, "notes": ["Charges from +1 to −1 were calculated, in a supercell of 60 atoms whose images lie 10.3 Å apart. There, at one mean-value k-point, away from Γ, VASP relaxed twelve defect structures with PBEsol, and then, with r²SCAN, the best at each charge that the defect held. A relaxation stops, often at its first step in the second functional, once it is predicted to gain under 4 meV more in the first or 8 meV in the second, and that gain is counted. One that runs out of steps may have up to 50 meV left. The size correction (after Kumagai and Oba) uses a static permittivity of 19 to 41 by axis.", "Only its likeliest places were calculated, so a lower one may have been missed. Only the nearest neighbours are listed, so longer bonds may be left out.", "In such a compound of Bi, HSE06's gap may be too wide as well as too narrow, and the levels' depths err with it.", "The remaining notes are on the crystal's structure and ground state.", "With spin–orbit coupling a gap in r²SCAN is usually too narrow, so it needn't be nearer the real one than the gap without."], "caution": "Some of these results are doubtful; see the notes after them.", "structure": {"cell": {"a": 10.336, "c": 10.951}, "sites": [["Lu", "3a", 0, 0, 0], ["Lu", "3b", 0, 0, 0.5], ["Bi", "18f", 0.0494, 0.257, 0.2058], ["O", "18f", 0.021, 0.1737, 0.869], ["O", "18f", 0.0526, 0.202, 0.3921]], "relaxed_in": "r²SCAN", "starting_structure": "a calculated one from the Materials Project"}, "values": {"host_band_gap_eV": 3.45, "stable_charges": [1, -1], "transition_levels": [{"charges": "+1/-1", "above_valence_band_eV": 2.65, "below_conduction_band_eV": 0.81}]}, "ground_state": {"method": "r²SCAN", "program": "our DFT code", "energy_above_hull_meV_per_atom": 67, "magnetic_order": "none"}, "notes_on_the_results": {"notes": ["VASP then ran HSE06 on four of the defect's structures and on the perfect cell, with the atoms held. Those are the states that were stable in r²SCAN or might become so, and the hybrid hasn't tested any other charge. The valence-band top is the perfect cell's highest level, moved by r²SCAN's step from its k-point to the true top, and the gap of 3.5 eV is HSE06's by our DFT code. These values leave out spin–orbit coupling, which narrows the ground state's gap by 0.25 eV.", "As the Fermi level rises through the gap, the defect's charge goes from +1 to −1. (+1/−1) lies 2.65 eV above the valence-band top and 0.81 eV below the conduction-band bottom. It takes more than one electron at once (negative U), and there the charge 0 lies 0.47 eV higher.", "Counting from the valence-band top, the study from r²SCAN's energies, in the same gap, has (+1/−1) at 2.51 eV.", "At a charge of +1, it has 1 O at 0.97 Å, and one O atom has moved 0.8 Å towards it. At a charge of −1, it has 1 Bi at 1.88 Å.", "At a charge of −1 at least one starting structure didn't settle, or rearranged the whole cell, and is left out.", "The remaining notes are on the crystal's structure and ground state.", "Without spin–orbit coupling, a wide gap in r²SCAN of an oxide of Bi is typically within about 10% of the measured edge of absorption."]}, "run_times": {"this_property": ["Our DFT code, r²SCAN single point (20 atoms, 54 k-points): 15 s on 4 vCPUs (AMD EPYC).", "Our DFT code, HSE06 single point with band energies (20 atoms, 54 k-points, bands at 1 k-point): 2.3 min on 16 vCPUs (AMD EPYC).", "Our DFT code, r²SCAN single point with band energies (20 atoms, 54 k-points, bands at 4 k-points): 6 s on 4 vCPUs (AMD EPYC 9R45).", "Our DFT code, r²SCAN DFPT Γ-point phonons, permittivity and Born charges with their ground state (20 atoms, 54 k-points, further k-points of its own for the field's response): 3.7 min on 4 vCPUs (Intel Xeon 6975P-C).", "pydefect, finite-size charge corrections, 20 runs: 2 to 3 s each on 4 vCPUs, summing to 46 s.", "Its runs, timed or not, include those on the perfect crystal, and the semilocal search for the defect's structures."]}}